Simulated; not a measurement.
{"formula": "Hg2Ge2AsP3", "space_group": "C2", "property": "Seebeck coefficient against doping and temperature", "of": {"carriers": "electrons"}, "method": {"name": "Boltzmann equation at a constant relaxation time, on r²SCAN's bands with spin–orbit coupling", "program": "The DFT code and BoltzTraP2 26.3.1", "known_error": "In our tests on six undoped semimetals at 300 K, it had the wrong sign in four, and missed the measured coefficients by 9 to 177 μV/K. In later tests with the DFT code on ScAs and WSi₂, whose bands overlap by over 1 eV, it had the right signs, and missed their small coefficients by up to 7 μV/K. In our tests on 18 doped crystals with gaps under 1 eV in r²SCAN, it missed 76 measured coefficients by 24 μV/K in the median, and nine in ten by under 100."}, "notes": ["BoltzTraP2 interpolated the bands from 459 k-points that symmetry leaves distinct, and misses further points near the edges by about 5 meV.", "The undoped values hang on the gap, and the coefficient above all on the assumption that electrons and holes have the same relaxation time. At 300 K they hold only for a perfect crystal, since a real one's defects can outnumber so few carriers.", "Each mass is that of one parabolic band with as many electrons and the same conductivity or Seebeck coefficient. Those are of the electrons alone, and count the undoped crystal's own among them.", "The values without an axis are for grains of all orientations side by side. In so low a symmetry the axes are the conductivity's principal ones, which are found anew at each doping and temperature.", "While one sign of carrier conducts, the coefficient depends on how the relaxation time changes with energy, and not on its length. The second set of values has scattering in proportion to the density of states, which in doped crystals missed measurements by more, nearly always falling short, and sometimes had the wrong sign.", "Doping only moves the Fermi level in the static crystal's bands, which is crude at 10²¹ per cm³. Phonon drag and polarons are left out, and whether the crystal can be so doped or so heated isn't calculated.", "The remaining notes are on the crystal's structure and ground state.", "The ground state's two gaps alone don't show whether spin–orbit coupling has inverted the bands."], "caution": "Some of these results are doubtful; see the notes after them.", "structure": {"cell": {"a": 12.421, "b": 5.773, "c": 5.803, "beta": 117.37}, "sites": [["Hg", "4c", 0.1303, 0, 0.8684], ["Ge", "4c", 0.1263, 0.4854, 0.38], ["As", "2a", 0, 0.7164, 0], ["P", "2b", 0, 0.2701, 0.5], ["P", "4c", 0.2494, 0.2365, 0.282]], "relaxed_in": "r²SCAN", "starting_structure": "a calculated one from the Open Quantum Materials Database"}, "values": {"net_doping_per_cm3": [1e+18, 1e+19, 1e+20, 1e+21], "seebeck_coefficient_microvolt_per_K": {"300 K": [-83, -34, null, null], "600 K": [-109, -69, null, null], "900 K": [-80, -102, null, null]}, "seebeck_coefficient_with_scattering_by_density_of_states_microvolt_per_K": {"300 K": [-23, 2, null, null], "600 K": [-55, 1, null, null], "900 K": [-49, -8, null, null]}, "seebeck_coefficient_by_axis_microvolt_per_K": {"best conducting": {"300 K": [-77, -31, null, null], "600 K": [-98, -63, null, null], "900 K": [-72, -93, null, null]}, "second": {"300 K": [-88, -36, null, null], "600 K": [-116, -72, null, null], "900 K": [-83, -107, null, null]}, "third": {"300 K": [-90, -37, null, null], "600 K": [-121, -74, null, null], "900 K": [-89, -109, null, null]}}, "conductivity_over_relaxation_time_1e18_per_ohm_m_s": {"300 K": [0.7, 3.5, null, null], "600 K": [0.82, 3.3, null, null], "900 K": [1.5, 3.1, null, null]}, "conductivity_over_relaxation_time_by_axis_1e18_per_ohm_m_s": {"best conducting": {"300 K": [1.0, 4.2, null, null], "600 K": [1.1, 4.0, null, null], "900 K": [1.9, 3.8, null, null]}, "second": {"300 K": [0.58, 3.2, null, null], "600 K": [0.71, 3.1, null, null], "900 K": [1.4, 2.9, null, null]}, "third": {"300 K": [0.52, 3.0, null, null], "600 K": [0.63, 2.8, null, null], "900 K": [1.2, 2.7, null, null]}}, "undoped_seebeck_coefficient_microvolt_per_K": {"300 K": -116, "600 K": -80, "900 K": -65}, "undoped_seebeck_coefficient_with_scattering_by_density_of_states_microvolt_per_K": {"300 K": -155, "600 K": -81, "900 K": -56}, "undoped_seebeck_coefficient_by_axis_microvolt_per_K": {"best conducting": {"300 K": -85, "600 K": -71, "900 K": -59}, "second": {"300 K": -146, "600 K": -84, "900 K": -67}, "third": {"300 K": -153, "600 K": -94, "900 K": -74}}, "undoped_conductivity_over_relaxation_time_1e18_per_ohm_m_s": {"300 K": 0.1, "600 K": 0.6, "900 K": 1.4}, "undoped_conductivity_over_relaxation_time_by_axis_1e18_per_ohm_m_s": {"best conducting": {"300 K": 0.16, "600 K": 0.84, "900 K": 1.8}, "second": {"300 K": 0.08, "600 K": 0.51, "900 K": 1.3}, "third": {"300 K": 0.069, "600 K": 0.45, "900 K": 1.1}}, "undoped_carriers_of_each_sign_per_cm3": {"300 K": 9e+16, "600 K": 8.5e+17, "900 K": 3e+18}, "fermi_level_above_the_conduction_band_bottom_eV": {"300 K": [0.12, 0.34, null, null], "600 K": [0.11, 0.33, null, null], "900 K": [0.15, 0.3, null, null]}, "conductivity_mass_in_electron_masses": {"300 K": [0.04, 0.081, null, null], "600 K": [0.05, 0.085, null, null], "900 K": [0.07, 0.094, null, null]}, "seebeck_mass_in_electron_masses": {"300 K": [0.029, 0.053, null, null], "600 K": [0.035, 0.055, null, null], "900 K": [0.047, 0.063, null, null]}, "highest_power_factor_over_relaxation_time_1e10_W_per_m_K2_s": {"300 K": 0.51, "600 K": 1.7, "900 K": 5.7}, "doping_at_that_power_factor_per_cm3": {"300 K": 5e+17, "600 K": 3e+19, "900 K": 3e+19}, "seebeck_coefficient_at_that_power_factor_microvolt_per_K": {"300 K": -113, "600 K": -52, "900 K": -91}, "with_a_coefficient_of_at_least_100_microvolt_per_K": {"highest_power_factor_over_relaxation_time_1e10_W_per_m_K2_s": {"600 K": 1.5, "900 K": 3.4}, "doping_at_that_power_factor_per_cm3": {"600 K": 3e+18, "900 K": 1e+19}, "seebeck_coefficient_at_that_power_factor_microvolt_per_K": {"600 K": -101, "900 K": -100}}, "gap_of_these_bands_eV": 0.08}, "ground_state": {"method": "r²SCAN", "program": "dft", "energy_above_hull_meV_per_atom": 22, "magnetic_order": "none"}, "notes_on_the_results": {"notes": ["The undoped crystal's own electrons and holes change the coefficient by 10 μV/K or more up to 10¹⁸ per cm³ at 600 K and up to 10¹⁸ at 900 K, and the second set's often at heavier doping and lower temperature too. Those values hang on the gap, and on giving electrons and holes the same relaxation time. r²SCAN usually makes a gap too narrow. HSE06 gives these bands a gap of 0.49 eV.", "The bands have a gap of 0.08 eV, against a gap of 0.09 eV without spin–orbit coupling. A narrow gap or an overlap can change much with the method, and these results with it.", "Within 0.3 eV of their bottom, the conduction bands have minima at Γ (one valley).", "A null Seebeck coefficient at one doping is where the Fermi level would lie over 0.5 eV beyond the gap, which wasn't calculated.", "The highest power factor is sought among the dopings of 10¹⁷ to 10²¹ per cm³ that give the coefficient the carriers' own sign, and leave the Fermi level within 0.5 eV of the gap. At 600 and 900 K it is still rising at one of those limits. At 600 and 900 K its coefficient is under 100 μV/K in size, so the carriers' own conduction of heat would leave a poor thermoelectric.", "The remaining notes are on the crystal's structure and ground state.", "In r²SCAN, a gap as narrow as this crystal's is often half the real one, or less."]}, "run_times": {"this_property": ["r²SCAN+SOC single point with band energies, 2 runs (8 atoms, 288 k-points): 25 s (bands at 58 k-points) and 1.7 min (bands at 142 k-points) on 16 vCPUs.", "r²SCAN+SOC single point with band energies, 2 runs (8 atoms, 288 k-points): 38 s (bands at 106 k-points) and 57 s (bands at 181 k-points) on 16 vCPUs (AMD EPYC).", "BoltzTraP2, band interpolation and Boltzmann transport (8 atoms, 10 bands, 459 irreducible k-points): 22 s on 4 vCPUs (Intel Xeon).", "BoltzTraP2, band interpolation and search for valleys (8 atoms, 10 bands, 459 irreducible k-points): 21 s on 4 vCPUs (Intel Xeon).", "Together these used 62 vCPU-minutes."]}}